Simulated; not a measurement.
{"formula": "MgFe2O4", "space_group": "Imma", "property": "band gap", "method": {"name": "HSE06, without phonons or spin–orbit coupling", "program": "dft", "known_error": "In our tests on 44 magnetic insulators of 3d metals, HSE06 missed the measured gap, mostly an edge of absorption, by 0.7 eV on average, and was usually too wide."}, "notes": ["The least direct gap is taken within one spin.", "Excitations within a partly filled d shell can absorb light far below this gap.", "The remaining notes are on the crystal's structure and ground state.", "r²SCAN+U can choose the wrong magnetic order, or give one to a crystal that really has none."], "structure": {"cell": {"a": 5.928, "b": 5.93, "c": 8.367}, "sites": [["Mg", "4a", 0, 0, 0], ["Fe", "4c", 0.25, 0.25, 0.25], ["Fe", "4e", 0, 0.25, 0.6194], ["O", "8h", 0, 0.0133, 0.2483], ["O", "8i", 0.2406, 0.25, 0.0117]], "relaxed_in": "r²SCAN+U (U = 2.5 eV on Fe)", "starting_structure": "a calculated one from the Materials Project"}, "values": {"band_gap_eV": 2.72, "gap_type": "between opposite spins", "valence_top_at": "Γ", "conduction_bottom_at": "Γ", "least_direct_gap_eV": 3.15, "least_direct_gap_at": "Γ", "sizes_of_the_largest_moments_within_atomic_spheres_μB": {"Fe": 3.99}}, "measured": ["Measured on MgFe2O4 (spinel, Fd-3m): ordered moment 3.89 μB (for Fe, Fe3+ on tetrahedral A site, 14 mol% Mg on A sites, neutron diffraction).", "Measured on MgFe2O4 (spinel, Fd-3m): ordered moment 2.48 μB (for Fe, Fe3+ on octahedral B site, 14 mol% Mg on A sites, neutron diffraction)."], "ground_state": {"method": "r²SCAN+U", "program": "dft", "energy_above_hull_meV_per_atom": 0, "band_gap_eV": 1.83, "magnetic_order": "ferrimagnetic"}, "notes_on_the_results": {"notes": ["The valence top is in the spin of the positive moments, and the conduction bottom in the other."]}, "run_times": {"this_property": ["HSE06 single point with band energies (14 atoms, 48 k-points, bands at 1 k-point, spin-polarised): 23 s on 16 vCPUs (AMD EPYC)."]}}